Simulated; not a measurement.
{"formula": "CdIn2Br4", "space_group": "Pbam", "property": "electric field gradients and quadrupole couplings", "method": {"name": "r²SCAN+rVV10", "program": "dft", "known_error": "In our tests on 74 crystals, 83 quadrupole couplings of various elements lay typically 10% from the measured ones, and within 25% four times in five, though small ones can be far off."}, "notes": ["The gradients are for atoms at rest. Vzz is the tensor's principal value of largest size. A coupling is the size of eQVzz/h, for the isotope's tabulated quadrupole moment Q (Stone, IAEA, INDC(NDS)-0833, 2021). A site's number counts its element's sites in the structure's order.", "Spin–orbit coupling is left out, which can move the gradients at and beside In. In our tests it moved some heavy elements' by next to nothing, and Bi's in Bi₂Se₃ by over half.", "The remaining notes are on the crystal's structure and ground state.", "The gap of a halide in r²SCAN+rVV10 is typically 25 to 35% too narrow, by our tests."], "caution": "Some of these results are doubtful; see the notes after them.", "values": {"sites": {"Cd": {"Vzz_1e21_V_per_m2": -2.67, "asymmetry": 0.93}, "In": {"Vzz_1e21_V_per_m2": 1.79, "asymmetry": 0.34, "isotope": "115In", "quadrupole_coupling_size_MHz": 33.3, "highest_NQR_line_MHz": 5.5}, "Br1": {"Vzz_1e21_V_per_m2": -6.5, "asymmetry": 0.9, "Vzz_axis": "along c", "isotope": "79Br", "quadrupole_coupling_size_MHz": 48.5, "highest_NQR_line_MHz": 27.3}, "Br2": {"Vzz_1e21_V_per_m2": -6.53, "asymmetry": 0.86, "Vzz_axis": "at 80° to its shortest bond (to Cd)", "isotope": "79Br", "quadrupole_coupling_size_MHz": 48.7, "highest_NQR_line_MHz": 27.2}}}, "structure": {"cell": {"a": 8.886, "b": 12.197, "c": 4.123}, "sites": [["Cd", "2a", 0, 0, 0], ["In", "4h", 0.0846, 0.3249, 0.5], ["Br", "4g", 0.1409, 0.801, 0], ["Br", "4h", 0.1871, 0.0761, 0.5]], "relaxed_in": "r²SCAN+rVV10", "starting_structure": "a calculated one from the Alexandria database"}, "ground_state": {"method": "r²SCAN+rVV10", "program": "dft", "energy_above_hull_meV_per_atom": 21, "magnetic_order": "none"}, "notes_on_the_results": {"notes": ["By Löwdin's projections, Br1's p orbital along the axis of Vzz holds 1.82 electrons, and the two across it 1.80 each on average; Br2's p orbital along the axis of Vzz holds 1.84 electrons, and the two across it 1.85 each on average. These counts move charge from anions to cations, so they compare only between sites with like neighbours, and to about 0.03 electron. In our tests an imbalance of under 0.2 electron followed the gradient poorly.", "Where the asymmetry is near 1, Vzz's sign and axis say little."]}, "run_times": {"this_property": ["r²SCAN+rVV10 single point with electric field gradients (14 atoms, 84 k-points): 35 s on 4 vCPUs (Intel Xeon).", "r²SCAN+rVV10 single point (14 atoms, 84 k-points): 54 s on 4 vCPUs (Intel Xeon).", "Together these used 5.9 vCPU-minutes."]}}